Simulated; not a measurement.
{"formula": "Ba(AsF6)F", "space_group": "P-1", "property": "spin–orbit splittings at the band edges", "method": {"name": "r²SCAN with spin–orbit coupling", "program": "dft", "known_error": "In our tests on 11 semiconductors with no atom heavier than tellurium, r²SCAN's split-off energies were typically 5% under the measured ones (in Carrier and Wei, arXiv:cond-mat/0403409), while its gaps are usually too narrow, and its spin splittings have had only one test against measurement (Sakano et al., arXiv:1205.3005)."}, "notes": ["The bands, and so the gap, were made self-consistent with spin–orbit coupling, with no atom moved.", "The crystal has an inversion, which with time reversal keeps every level twofold, so no band's spins are split.", "The remaining notes are on the crystal's structure and ground state.", "The gap of a halide in r²SCAN is typically 25 to 35% too narrow, by our tests."], "values": {"r²SCAN_gap_without_the_coupling_eV": 4.96, "r²SCAN_gap_with_the_coupling_eV": 4.95, "valence_top_at": "Γ", "conduction_bottom_at": "Γ", "valence_spin_splitting_meV": 0, "valence_spin_splitting_coefficient_α_eV_Å": 0, "conduction_spin_splitting_meV": 0, "conduction_spin_splitting_coefficient_α_eV_Å": 0}, "structure": {"cell": {"a": 4.75, "b": 7.469, "c": 7.633, "alpha": 106.83, "beta": 102.17, "gamma": 90.23}, "sites": [["Ba", "2i", 0.1691, 0.3368, 0.2783], ["As", "2i", 0.3543, 0.1872, 0.7902], ["F", "2i", 0.0882, 0.0642, 0.846], ["F", "2i", 0.1305, 0.1816, 0.5783], ["F", "2i", 0.212, 0.3956, 0.9007], ["F", "2i", 0.2851, 0.5809, 0.5994], ["F", "2i", 0.3776, 0.6884, 0.2565], ["F", "2i", 0.4258, 0.7995, 0.9905], ["F", "2i", 0.4899, 0.977, 0.6895]], "relaxed_in": "r²SCAN", "starting_structure": "a guess, made by putting other elements into another crystal's structure, and relaxing or resizing it with learned potentials"}, "ground_state": {"method": "r²SCAN", "program": "dft", "energy_above_hull_meV_per_atom": 0, "magnetic_order": "none"}, "notes_on_the_results": {"notes": ["Without the coupling, neither edge is a threefold level that lies clear of the other bands, so no split-off energy is given."]}, "run_times": {"this_property": ["r²SCAN+SOC single point with band energies (18 atoms, 45 k-points, with a search for the band edges over many further k-points): 18 s on 16 vCPUs (AMD EPYC)."]}}